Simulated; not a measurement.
{"formula": "Ba2NiRhO6", "space_group": "Fm-3m", "property": "band gap", "method": {"name": "HSE06, without phonons or spin–orbit coupling", "program": "dft", "known_error": "In our tests on 44 magnetic insulators of 3d metals, HSE06 missed the measured gap, mostly an edge of absorption, by 0.7 eV on average, and was usually too wide."}, "notes": ["Whether the gap is direct is judged in the zone of the magnetic cell, which is 4 times as large as the crystal's primitive cell and folds its bands.", "An atomic sphere holds only a third to three quarters of a 4d or 5d ion's spin.", "The remaining notes are on the crystal's structure and ground state.", "r²SCAN+U can choose the wrong magnetic order, or give one to a crystal that really has none."], "caution": "Some of these results are doubtful; see the notes after them.", "values": {"band_gap_eV": 1.24, "gap_type": "direct", "least_direct_gap_eV": 1.24, "sizes_of_the_largest_moments_within_atomic_spheres_μB": {"Ni": 1.73, "Rh": 1.33, "O": 0.24}}, "structure": {"cell": {"a": 8.026}, "sites": [["Ba", "8c", 0.25, 0.25, 0.25], ["Ni", "4a", 0, 0, 0], ["Rh", "4b", 0.5, 0.5, 0.5], ["O", "24e", 0.2581, 0, 0]], "relaxed_in": "r²SCAN+U (U = 2.4 eV on Ni)", "starting_structure": "a calculated one from the Alexandria database"}, "ground_state": {"method": "r²SCAN+U", "program": "dft", "energy_above_hull_meV_per_atom": 19, "band_gap_eV": 0.52, "magnetic_order": "antiferromagnetic"}, "notes_on_the_results": {"notes": ["HSE06 can hold up moments and open a false gap in a compound of a 4d or 5d metal that is really a metal, as many ruthenates and molybdates are.", "The remaining notes are on the crystal's structure and ground state.", "In its magnetic order, a distortion shifts atoms by up to 0.01 Å, which is averaged out in the structure that is given.", "The ground state leaves out spin–orbit coupling, which is strong on Rh, and can change or remove the moments, and with them the order and any gap."]}, "run_times": {"this_property": ["HSE06 single point with band energies (40 atoms, 16 k-points, bands at 5 k-points, spin-polarised): 92 s on 32 vCPUs (AMD EPYC)."]}}